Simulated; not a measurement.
{"formula": "SrBi2F11", "space_group": "Ibam", "property": "band gap", "method": {"name": "HSE06, without phonons or spin–orbit coupling, but for the values that name the coupling", "program": "dft", "known_error": "In our tests HSE06 closed several narrow gaps, of up to 0.3 eV, and an optical one of 0.75 eV. A zero can also be false where the real crystal has a lower symmetry."}, "notes": ["The calculation keeps the crystal's symmetry, so it could miss a gap that needs orbitals or charges to order, or atoms to pair."], "caution": "The crystal's structure or ground state is in some doubt; see the notes after the results.", "values": {"band_gap_eV": 0.0, "band_gap_with_spin_orbit_eV": 0.0}, "structure": {"cell": {"a": 8.121, "b": 10.342, "c": 11.325}, "sites": [["Sr", "4a", 0, 0, 0.25], ["Bi", "8j", 0.1398, 0.3194, 0], ["F", "4d", 0.5, 0, 0], ["F", "8j", 0.1301, 0.7178, 0], ["F", "16k", 0.1028, 0.1887, 0.1349], ["F", "16k", 0.2387, 0.0737, 0.3729]], "relaxed_in": "r²SCAN", "starting_structure": "a calculated one from the Alexandria database"}, "ground_state": {"method": "r²SCAN", "program": "dft", "energy_above_hull_meV_per_atom": 55, "band_gap_eV": 0.0, "band_gap_with_spin_orbit_eV": 0.0, "magnetic_order": "none"}, "notes_on_the_results": {"notes": ["When HSE06 is made self-consistent with spin–orbit coupling, any gap is still under 0.05 eV.", "The remaining notes are on the crystal's structure and ground state.", "The ground state's Fermi level lies about 0.7 eV above a gap of about 1.5 eV, with 2 electrons between them for every 28 atoms.", "By the formula's charges, its Bi has a partly filled s shell, so in the real crystal those ions may split into two valences and open a gap. In our tests BaBiO₃, SrBiO₃ and BiO₂ were metals with one Bi site, but had gaps in lower forms with two."]}, "run_times": {"this_property": ["HSE06 single point with band energies (28 atoms, 45 k-points, bands at 10 k-points): 48 s on 32 vCPUs (AMD EPYC).", "HSE06+SOC single point with band energies (28 atoms, 45 k-points, bands at 2 k-points): 15 min on 8 vCPUs (AMD EPYC).", "Together these used 2.4 vCPU-hours."]}}